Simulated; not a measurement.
{"formula": "Sn3Se2S2", "space_group": "C2/m", "property": "band gap", "method": {"name": "HSE06, without phonons or spin–orbit coupling, but for the values that name the coupling", "program": "dft"}, "notes": ["HSE06's band edges were sought on its k-mesh, at points where the ground state's bands lie at or near their edges, and where its own levels pointed to a narrower gap. So a place that symmetry doesn't fix is usually taken from those bands, and is only rough.", "The change that spin–orbit coupling makes to the gap is from HSE06 made self-consistent with it.", "Coordinates of k are in the reciprocal axes of the conventional cell."], "structure": {"cell": {"a": 12.36, "b": 3.861, "c": 9.126, "beta": 116.39}, "sites": [["Sn", "2a", 0, 0, 0], ["Sn", "4i", 0.206, 0, 0.7266], ["Se", "4i", 0.1508, 0, 0.3156], ["S", "4i", 0.3713, 0, 0.0372]], "relaxed_in": "r²SCAN+rVV10", "starting_structure": "a calculated one from the Alexandria database"}, "values": {"band_gap_eV": 0.95, "gap_type": "indirect", "valence_top_at": "near k = (1, 0.06, −0.5)", "conduction_bottom_at": "Γ", "least_direct_gap_eV": 1.35, "least_direct_gap_at": "near k = (0.12, 0, −0.13)", "band_gap_with_spin_orbit_eV": 0.93, "least_direct_gap_with_spin_orbit_eV": 1.33}, "ground_state": {"method": "r²SCAN+rVV10", "program": "dft", "energy_above_hull_meV_per_atom": 44, "band_gap_eV": 0.6, "band_gap_with_spin_orbit_eV": 0.59, "magnetic_order": "none"}, "notes_on_the_results": {"notes": ["The remaining notes are on the crystal's structure and ground state.", "The crystal's relaxation began in space group P-1 with 7 atoms in the primitive cell, and ended within 0.03 Å of the higher symmetry of space group C2/m."], "on_the_method": {"known_error": "In our tests on 27 semiconductors to which it gave under 1 eV, HSE06 missed the measured gap by 0.2 eV on average."}}, "run_times": {"this_property": ["HSE06 single point with band energies, 2 runs (7 atoms): 10 s (24 k-points, bands at 2 k-points) and 24 s (105 k-points, bands at 7 k-points) on 16 vCPUs (AMD EPYC).", "HSE06+SOC single point with band energies (7 atoms, 24 k-points, bands at 2 k-points): 82 s on 16 vCPUs (AMD EPYC).", "Together these used 31 vCPU-minutes."]}}